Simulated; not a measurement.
{"series": "X–H + H on an anion → bare X + H₂, in a cell of charge +1 (X is the site's own atom), at the dangling bond that H109 leaves in a stack of SiO₂ on Si(001) (model 3), and in stacks of the same bonding, by the channel's share of Ge", "what_changes": "the channel's share of Ge", "about": "These values are gathered from the members' own records, and the series may have further members that aren't given here. A pair of members is compared in the methods that have both. The methods disagree on it if two put it in opposite orders, each by more than any stated margin, and it's otherwise too close to tell if one is within that margin. Signs are counted likewise. A percentage is null where the mean size is within the margin. Agreement between methods doesn't show that they're right.", "quantities": [{"quantity": "the barrier from the start, in eV", "methods_and_checks": [{"for": ["25%: a dangling bond on Si, backed by two Si and one Ge (a model of the Pb1 centre), with Si₀.₇₅Ge₀.₂₅"], "about": "Plane-wave PAW DFT, with waves that fade out about a cutoff of 510 eV and end at 561, the one k-point (¼, ¼, ¼) and 0.01 eV of Gaussian smearing. A learned potential proposed each route, and r²SCAN and HSE06 each relaxed its ends and its elastic band, unless a member's note says otherwise. The other hybrids are single points on HSE06's path, and the other functionals on r²SCAN's. Each member has its own lowest route, so the partner atoms can differ, as well as what the series changes. A route has a start and an end. Each is this route's own local minimum, with the reactants or the products side by side, and their lowest form can lie well under it. A site alone was relaxed once from the clean stack's structure, with no search for lower forms. Against 10 measured activation energies of H₂'s reaction with dangling bonds and of the H's loss, with zero-point terms, HSE06 was 0.35 eV off on average (16% of their size). That missed our marks, but beat predicting no change between like cases. The others' mean misses were: HISS 0.36 eV (17%), r²SCAN 0.39 eV (18%). At the Si and Ge of a channel, its barriers counted from H₂ in the gas were on average 0.33 eV too low (21%), and its energies to free an H atom 0.48 eV too high (18%). Some of the measured barriers count from H₂ dissolved in the oxide, which could move that first error by 0.1 eV (6%) either way. Those are all in Si, SiGe, SiC or SiO₂, and no other material's, passivant's or step's energy was checked. On SiO₂ on strained Si₀.₇₅Ge₀.₂₅(001): The disorder of so small a cell leaves a built-in field of about 0.5 V/nm in the film, in HSE06, which shifts its levels with depth. The alloy's order has two planes of pure Si and two of half Ge in turn, which a trend with depth will follow. The three planes beside interface 2 have no Ge."}, {"for": ["50%: a dangling bond on Si, backed by two Si and one Ge (a model of the Pb1 centre), with Si₀.₅Ge₀.₅"], "about": "Plane-wave PAW DFT, with waves that fade out about a cutoff of 510 eV and end at 561, the one k-point (¼, ¼, ¼) and 0.01 eV of Gaussian smearing. A learned potential proposed each route, and r²SCAN and HSE06 each relaxed its ends and its elastic band, unless a member's note says otherwise. The other hybrids are single points on HSE06's path, and the other functionals on r²SCAN's. Each member has its own lowest route, so the partner atoms can differ, as well as what the series changes. A route has a start and an end. Each is this route's own local minimum, with the reactants or the products side by side, and their lowest form can lie well under it. A site alone was relaxed once from the clean stack's structure, with no search for lower forms. Against 10 measured activation energies of H₂'s reaction with dangling bonds and of the H's loss, with zero-point terms, HSE06 was 0.35 eV off on average (16% of their size). That missed our marks, but beat predicting no change between like cases. The others' mean misses were: HISS 0.36 eV (17%), r²SCAN 0.39 eV (18%). At the Si and Ge of a channel, its barriers counted from H₂ in the gas were on average 0.33 eV too low (21%), and its energies to free an H atom 0.48 eV too high (18%). Some of the measured barriers count from H₂ dissolved in the oxide, which could move that first error by 0.1 eV (6%) either way. Those are all in Si, SiGe, SiC or SiO₂, and no other material's, passivant's or step's energy was checked. For SiO₂ on strained Si₀.₅Ge₀.₅(001), the HSE06 barrier for electrons from Si₀.₅Ge₀.₅ into amorphous SiO₂, as a mean over its interfaces, is 0.70 eV (23%) under one laboratory's measurement. On SiO₂ on strained Si₀.₅Ge₀.₅(001): The disorder of so small a cell leaves a built-in field of about 0.5 V/nm in the film, in HSE06, which shifts its levels with depth."}], "members": [{"member": "25%: a dangling bond on Si, backed by two Si and one Ge (a model of the Pb1 centre), with Si₀.₇₅Ge₀.₂₅", "note": "In HSE06 and r²SCAN the end's H₂ is stretched, so it is bound to the site and not free. In r²SCAN another route's start, with the reactants placed otherwise, lies 0.11 eV under this one's, so the barrier from there is that much higher.", "HSE06": 0.31, "HISS": 0.38, "r²SCAN": 0.22}, {"member": "50%: a dangling bond on Si, backed by two Si and one Ge (a model of the Pb1 centre), with Si₀.₅Ge₀.₅", "note": "In r²SCAN another route's start, with the reactants placed otherwise, lies 0.12 eV under this one's, so the barrier from there is that much higher. In r²SCAN another route's end, with the products placed otherwise, lies 0.13 eV under this one's, so the barrier from there is that much higher.", "HSE06": 0.31, "HISS": 0.38, "r²SCAN": 0.22}], "agreement": {"margin": 0.05, "all methods": {"on_each_member's_sign": {"agree": 2, "disagree": 0}, "on_each_pair's_order": {"agree": 0, "disagree": 0, "too_close_to_tell": 1}}, "HISS against HSE06": {"on_each_member's_sign": {"agree": 2, "disagree": 0}, "on_each_pair's_order": {"agree": 0, "disagree": 0, "too_close_to_tell": 1}, "mean_difference": 0.07, "mean_absolute_difference_as_percent_of_the_mean_size": 22.6, "mean_absolute_difference_in_changes_between_members_as_percent_of_their_mean_size": null}, "r²SCAN against HSE06": {"on_each_member's_sign": {"agree": 2, "disagree": 0}, "on_each_pair's_order": {"agree": 0, "disagree": 0, "too_close_to_tell": 1}, "mean_difference": -0.09, "mean_absolute_difference_as_percent_of_the_mean_size": 29.0, "mean_absolute_difference_in_changes_between_members_as_percent_of_their_mean_size": null}}}, {"quantity": "the reverse barrier, in eV", "methods_and_checks": [{"for": ["25%: a dangling bond on Si, backed by two Si and one Ge (a model of the Pb1 centre), with Si₀.₇₅Ge₀.₂₅"], "about": "Plane-wave PAW DFT, with waves that fade out about a cutoff of 510 eV and end at 561, the one k-point (¼, ¼, ¼) and 0.01 eV of Gaussian smearing. A learned potential proposed each route, and r²SCAN and HSE06 each relaxed its ends and its elastic band, unless a member's note says otherwise. The other hybrids are single points on HSE06's path, and the other functionals on r²SCAN's. Each member has its own lowest route, so the partner atoms can differ, as well as what the series changes. A route has a start and an end. Each is this route's own local minimum, with the reactants or the products side by side, and their lowest form can lie well under it. A site alone was relaxed once from the clean stack's structure, with no search for lower forms. Against 10 measured activation energies of H₂'s reaction with dangling bonds and of the H's loss, with zero-point terms, HSE06 was 0.35 eV off on average (16% of their size). That missed our marks, but beat predicting no change between like cases. The others' mean misses were: HISS 0.36 eV (17%), r²SCAN 0.39 eV (18%). At the Si and Ge of a channel, its barriers counted from H₂ in the gas were on average 0.33 eV too low (21%), and its energies to free an H atom 0.48 eV too high (18%). Some of the measured barriers count from H₂ dissolved in the oxide, which could move that first error by 0.1 eV (6%) either way. Those are all in Si, SiGe, SiC or SiO₂, and no other material's, passivant's or step's energy was checked. On SiO₂ on strained Si₀.₇₅Ge₀.₂₅(001): The disorder of so small a cell leaves a built-in field of about 0.5 V/nm in the film, in HSE06, which shifts its levels with depth. The alloy's order has two planes of pure Si and two of half Ge in turn, which a trend with depth will follow. The three planes beside interface 2 have no Ge."}, {"for": ["50%: a dangling bond on Si, backed by two Si and one Ge (a model of the Pb1 centre), with Si₀.₅Ge₀.₅"], "about": "Plane-wave PAW DFT, with waves that fade out about a cutoff of 510 eV and end at 561, the one k-point (¼, ¼, ¼) and 0.01 eV of Gaussian smearing. A learned potential proposed each route, and r²SCAN and HSE06 each relaxed its ends and its elastic band, unless a member's note says otherwise. The other hybrids are single points on HSE06's path, and the other functionals on r²SCAN's. Each member has its own lowest route, so the partner atoms can differ, as well as what the series changes. A route has a start and an end. Each is this route's own local minimum, with the reactants or the products side by side, and their lowest form can lie well under it. A site alone was relaxed once from the clean stack's structure, with no search for lower forms. Against 10 measured activation energies of H₂'s reaction with dangling bonds and of the H's loss, with zero-point terms, HSE06 was 0.35 eV off on average (16% of their size). That missed our marks, but beat predicting no change between like cases. The others' mean misses were: HISS 0.36 eV (17%), r²SCAN 0.39 eV (18%). At the Si and Ge of a channel, its barriers counted from H₂ in the gas were on average 0.33 eV too low (21%), and its energies to free an H atom 0.48 eV too high (18%). Some of the measured barriers count from H₂ dissolved in the oxide, which could move that first error by 0.1 eV (6%) either way. Those are all in Si, SiGe, SiC or SiO₂, and no other material's, passivant's or step's energy was checked. For SiO₂ on strained Si₀.₅Ge₀.₅(001), the HSE06 barrier for electrons from Si₀.₅Ge₀.₅ into amorphous SiO₂, as a mean over its interfaces, is 0.70 eV (23%) under one laboratory's measurement. On SiO₂ on strained Si₀.₅Ge₀.₅(001): The disorder of so small a cell leaves a built-in field of about 0.5 V/nm in the film, in HSE06, which shifts its levels with depth."}], "members": [{"member": "25%: a dangling bond on Si, backed by two Si and one Ge (a model of the Pb1 centre), with Si₀.₇₅Ge₀.₂₅", "note": "In HSE06 and r²SCAN the end's H₂ is stretched, so it is bound to the site and not free. In r²SCAN another route's start, with the reactants placed otherwise, lies 0.11 eV under this one's, so the barrier from there is that much higher.", "HSE06": 0.12, "HISS": 0.16, "r²SCAN": 0.1}, {"member": "50%: a dangling bond on Si, backed by two Si and one Ge (a model of the Pb1 centre), with Si₀.₅Ge₀.₅", "note": "In r²SCAN another route's start, with the reactants placed otherwise, lies 0.12 eV under this one's, so the barrier from there is that much higher. In r²SCAN another route's end, with the products placed otherwise, lies 0.13 eV under this one's, so the barrier from there is that much higher.", "HSE06": 0.21, "HISS": 0.22, "r²SCAN": 0.42}], "agreement": {"margin": 0.05, "all methods": {"on_each_member's_sign": {"agree": 2, "disagree": 0}, "on_each_pair's_order": {"agree": 1, "disagree": 0}}, "HISS against HSE06": {"on_each_member's_sign": {"agree": 2, "disagree": 0}, "on_each_pair's_order": {"agree": 1, "disagree": 0}, "mean_difference": 0.025, "mean_absolute_difference_as_percent_of_the_mean_size": 15.2, "mean_absolute_difference_in_changes_between_members_as_percent_of_their_mean_size": 33.3}, "r²SCAN against HSE06": {"on_each_member's_sign": {"agree": 2, "disagree": 0}, "on_each_pair's_order": {"agree": 1, "disagree": 0}, "mean_difference": 0.095, "mean_absolute_difference_as_percent_of_the_mean_size": 69.7, "mean_absolute_difference_in_changes_between_members_as_percent_of_their_mean_size": 255.6}}}, {"quantity": "the reaction energy, in eV", "methods_and_checks": [{"for": ["25%: a dangling bond on Si, backed by two Si and one Ge (a model of the Pb1 centre), with Si₀.₇₅Ge₀.₂₅"], "about": "Plane-wave PAW DFT, with waves that fade out about a cutoff of 510 eV and end at 561, the one k-point (¼, ¼, ¼) and 0.01 eV of Gaussian smearing. A learned potential proposed each route, and r²SCAN and HSE06 each relaxed its ends and its elastic band, unless a member's note says otherwise. The other hybrids are single points on HSE06's path, and the other functionals on r²SCAN's. Each member has its own lowest route, so the partner atoms can differ, as well as what the series changes. A route has a start and an end. Each is this route's own local minimum, with the reactants or the products side by side, and their lowest form can lie well under it. A site alone was relaxed once from the clean stack's structure, with no search for lower forms. Against 10 measured activation energies of H₂'s reaction with dangling bonds and of the H's loss, with zero-point terms, HSE06 was 0.35 eV off on average (16% of their size). That missed our marks, but beat predicting no change between like cases. The others' mean misses were: HISS 0.36 eV (17%), r²SCAN 0.39 eV (18%). At the Si and Ge of a channel, its barriers counted from H₂ in the gas were on average 0.33 eV too low (21%), and its energies to free an H atom 0.48 eV too high (18%). Some of the measured barriers count from H₂ dissolved in the oxide, which could move that first error by 0.1 eV (6%) either way. Those are all in Si, SiGe, SiC or SiO₂, and no other material's, passivant's or step's energy was checked. On SiO₂ on strained Si₀.₇₅Ge₀.₂₅(001): The disorder of so small a cell leaves a built-in field of about 0.5 V/nm in the film, in HSE06, which shifts its levels with depth. The alloy's order has two planes of pure Si and two of half Ge in turn, which a trend with depth will follow. The three planes beside interface 2 have no Ge."}, {"for": ["50%: a dangling bond on Si, backed by two Si and one Ge (a model of the Pb1 centre), with Si₀.₅Ge₀.₅"], "about": "Plane-wave PAW DFT, with waves that fade out about a cutoff of 510 eV and end at 561, the one k-point (¼, ¼, ¼) and 0.01 eV of Gaussian smearing. A learned potential proposed each route, and r²SCAN and HSE06 each relaxed its ends and its elastic band, unless a member's note says otherwise. The other hybrids are single points on HSE06's path, and the other functionals on r²SCAN's. Each member has its own lowest route, so the partner atoms can differ, as well as what the series changes. A route has a start and an end. Each is this route's own local minimum, with the reactants or the products side by side, and their lowest form can lie well under it. A site alone was relaxed once from the clean stack's structure, with no search for lower forms. Against 10 measured activation energies of H₂'s reaction with dangling bonds and of the H's loss, with zero-point terms, HSE06 was 0.35 eV off on average (16% of their size). That missed our marks, but beat predicting no change between like cases. The others' mean misses were: HISS 0.36 eV (17%), r²SCAN 0.39 eV (18%). At the Si and Ge of a channel, its barriers counted from H₂ in the gas were on average 0.33 eV too low (21%), and its energies to free an H atom 0.48 eV too high (18%). Some of the measured barriers count from H₂ dissolved in the oxide, which could move that first error by 0.1 eV (6%) either way. Those are all in Si, SiGe, SiC or SiO₂, and no other material's, passivant's or step's energy was checked. For SiO₂ on strained Si₀.₅Ge₀.₅(001), the HSE06 barrier for electrons from Si₀.₅Ge₀.₅ into amorphous SiO₂, as a mean over its interfaces, is 0.70 eV (23%) under one laboratory's measurement. On SiO₂ on strained Si₀.₅Ge₀.₅(001): The disorder of so small a cell leaves a built-in field of about 0.5 V/nm in the film, in HSE06, which shifts its levels with depth."}], "members": [{"member": "25%: a dangling bond on Si, backed by two Si and one Ge (a model of the Pb1 centre), with Si₀.₇₅Ge₀.₂₅", "note": "In HSE06 and r²SCAN the end's H₂ is stretched, so it is bound to the site and not free. In r²SCAN another route's start, with the reactants placed otherwise, lies 0.11 eV under this one's, so the barrier from there is that much higher.", "HSE06": 0.19, "HISS": 0.22, "r²SCAN": 0.12}, {"member": "50%: a dangling bond on Si, backed by two Si and one Ge (a model of the Pb1 centre), with Si₀.₅Ge₀.₅", "note": "In r²SCAN another route's start, with the reactants placed otherwise, lies 0.12 eV under this one's, so the barrier from there is that much higher. In r²SCAN another route's end, with the products placed otherwise, lies 0.13 eV under this one's, so the barrier from there is that much higher.", "HSE06": 0.1, "HISS": 0.16, "r²SCAN": -0.2}], "agreement": {"margin": 0.05, "all methods": {"on_each_member's_sign": {"agree": 1, "disagree": 1}, "on_each_pair's_order": {"agree": 1, "disagree": 0}}, "HISS against HSE06": {"on_each_member's_sign": {"agree": 2, "disagree": 0}, "on_each_pair's_order": {"agree": 1, "disagree": 0}, "mean_difference": 0.045, "mean_absolute_difference_as_percent_of_the_mean_size": 31.0, "mean_absolute_difference_in_changes_between_members_as_percent_of_their_mean_size": 33.3}, "r²SCAN against HSE06": {"on_each_member's_sign": {"agree": 1, "disagree": 1}, "on_each_pair's_order": {"agree": 1, "disagree": 0}, "mean_difference": -0.185, "mean_absolute_difference_as_percent_of_the_mean_size": 127.6, "mean_absolute_difference_in_changes_between_members_as_percent_of_their_mean_size": 255.6}}}]}